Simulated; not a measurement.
{"formula": "SrGeOS2", "space_group": "P2_12_12_1", "property": "electric field gradients and quadrupole couplings", "method": {"name": "r²SCAN", "program": "dft", "known_error": "In our tests on 74 crystals, 83 quadrupole couplings of various elements lay typically 10% from the measured ones, and within 25% four times in five, though small ones can be far off."}, "notes": ["The gradients are for atoms at rest. Vzz is the tensor's principal value of largest size. A coupling is the size of eQVzz/h, for the isotope's tabulated quadrupole moment Q (Stone, IAEA, INDC(NDS)-0833, 2021). A site's number counts its element's sites in the structure's order.", "The remaining notes are on the crystal's structure and ground state.", "The gap in r²SCAN is typically 20 to 30% too narrow, by our tests."], "caution": "Some of these results are doubtful; see the notes after them.", "values": {"sites": {"Sr": {"Vzz_1e21_V_per_m2": -5.68, "asymmetry": 0.83, "isotope": "87Sr", "quadrupole_coupling_size_MHz": 41.9, "highest_NQR_line_MHz": 6.58}, "Ge": {"Vzz_1e21_V_per_m2": -7.03, "asymmetry": 0.95, "isotope": "73Ge", "quadrupole_coupling_size_MHz": 33.3, "highest_NQR_line_MHz": 5.12}, "O": {"Vzz_1e21_V_per_m2": 10.2, "asymmetry": 0.65, "Vzz_axis": "at 25° to its shortest bond (to Ge)", "isotope": "17O", "quadrupole_coupling_size_MHz": 6.33, "highest_NQR_line_MHz": 1.78}, "S1": {"Vzz_1e21_V_per_m2": 15.5, "asymmetry": 0.03, "isotope": "33S", "quadrupole_coupling_size_MHz": 26.1, "highest_NQR_line_MHz": 13.0}, "S2": {"Vzz_1e21_V_per_m2": 15.3, "asymmetry": 0.05, "isotope": "33S", "quadrupole_coupling_size_MHz": 25.7, "highest_NQR_line_MHz": 12.9}}}, "structure": {"cell": {"a": 4.69, "b": 8.106, "c": 12.205}, "sites": [["Sr", "4a", 0.1114, 0.0799, 0.1434], ["Ge", "4a", 0.2392, 0.3436, 0.5687], ["O", "4a", 0.022, 0.823, 0.0372], ["S", "4a", 0.0909, 0.4158, 0.0312], ["S", "4a", 0.1086, 0.2622, 0.7299]], "relaxed_in": "r²SCAN", "starting_structure": "a guess, made by putting other elements into another crystal's structure, and relaxing or resizing it with learned potentials"}, "ground_state": {"method": "r²SCAN", "program": "dft", "energy_above_hull_meV_per_atom": 0, "magnetic_order": "none"}, "notes_on_the_results": {"notes": ["By Löwdin's projections, O's p orbital along the axis of Vzz holds 1.51 electrons, and the two across it 1.77 each on average. These counts move charge from anions to cations, so they compare only between sites with like neighbours, and to about 0.03 electron. In our tests such counts followed large changes of a gradient, but not always those of about 10%.", "Where the asymmetry is near 1, Vzz's sign and axis say little."]}, "run_times": {"this_property": ["r²SCAN single point with electric field gradients (20 atoms, 96 k-points): 33 s on 4 vCPUs (AMD EPYC).", "r²SCAN single point (20 atoms, 96 k-points): 54 s on 4 vCPUs (AMD EPYC).", "Together these used 5.8 vCPU-minutes."]}}